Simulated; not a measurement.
{"formula": "MnPS", "space_group": "P2_1/c", "property": "band gap", "method": {"name": "HSE06, without phonons or spin–orbit coupling", "program": "dft", "known_error": "In our tests on 44 magnetic insulators of 3d metals, HSE06 missed the measured gap, mostly an edge of absorption, by 0.7 eV on average, and was usually too wide."}, "notes": ["Whether the gap is direct is judged in the zone of the magnetic cell, which is twice as large as the crystal's primitive cell and folds its bands.", "HSE06 can hold up moments and open a false gap in a compound that is really a metal, as many with one d electron or a mixed valence are.", "The remaining notes are on the crystal's structure and ground state.", "r²SCAN can give a metal moments that are too large, or that the real one lacks, and can choose the wrong order."], "caution": "The crystal's structure or ground state is in some doubt; see the notes after the results.", "values": {"band_gap_eV": 0.72, "gap_type": "indirect, but nearly direct", "least_direct_gap_eV": 0.74}, "structure": {"cell": {"a": 5.818, "b": 5.666, "c": 5.722, "beta": 108.22}, "sites": [["Mn", "4e", 0.248, -0.0045, 0.2432], ["P", "4e", 0.3573, 0.6211, 0.1624], ["S", "4e", 0.1515, 0.1227, 0.8259]], "relaxed_in": "r²SCAN", "starting_structure": "a calculated one from the Alexandria database"}, "ground_state": {"method": "r²SCAN", "program": "dft", "energy_above_hull_meV_per_atom": 248, "band_gap_eV": 0.0, "magnetic_order": "antiferromagnetic"}, "notes_on_the_results": {"notes": ["The structure was relaxed as a metal's, since r²SCAN leaves it no gap.", "The remaining notes are on the crystal's structure and ground state.", "Another structure of this formula, one built by analogy with a form of CoPS, in space group P2_13, lies 34 meV per atom below the crystal.", "The ground state's bands, in r²SCAN, touch or overlap only slightly, and that functional can close a real gap."]}, "run_times": {"this_property": ["HSE06 single point with band energies, 3 runs (24 atoms, 48 k-points, spin-polarised): from 1.8 min (bands at 8 k-points) to 2.4 min (bands at 9 k-points) on 16 vCPUs (AMD EPYC), summing to 6.1 min.", "PBEsol+U single point, 2 runs (24 atoms, 8 k-points, spin-polarised): 11 to 13 s each on 4 vCPUs (AMD EPYC).", "PBEsol+U search for the lowest filling of the orbitals (24 atoms, 8 k-points, spin-polarised, light settings): 31 s on 4 vCPUs (AMD EPYC).", "HSE06 single point (24 atoms, 48 k-points, spin-polarised): 72 s on 16 vCPUs (AMD EPYC).", "Together these used 2.0 vCPU-hours."]}}